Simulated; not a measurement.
{"formula": "Sc3MgIn", "space_group": "Cmcm", "property": "magnetic ground state among collinear orders", "method": {"name": "r²SCAN", "program": "dft", "known_error": "On metals with no moment on V to Ni or in an f shell in our tests, it told rightly whether a magnet has a net moment or is an antiferromagnet in 4 of 7, gave moments to 7 of 18 that have no magnetic order, and made weak magnets' moments several times too large. Its competing phases and elements may have used any of our builds. Put on one zero, their energies agreed within 0.13 meV per atom in nine of ten, but about one magnetic run in fifty ended in another state."}, "notes": ["The moments are spins alone, and a site's is that within a sphere whose radius is about 0.4 of its atom's shortest bond.", "A label such as Sc1 counts that element's sites, in the structure's order.", "r²SCAN can give a metal moments that are too large, or that the real one lacks, and can choose the wrong order."], "caution": "Some of these results are doubtful; see the notes after them.", "values": {"magnetic_order": "ferrimagnetic", "kind_of_order_is_decided_in_this_method": false, "net_moment_μB_per_formula_unit": 0.79, "magnetisation_T": 0.08, "site_moments_μB": {"Sc1": 0.39, "Sc2": -0.3, "Sc3": 0.4}, "spin_polarisation_at_fermi_level_percent": -6, "list_of_orders": [{"order": "the ground state's order (spins opposed in none of the Sc1–Sc1 pairs at 3.20 Å, none of the Sc1–Sc3 pairs at 3.22 Å, none of the Sc2–Sc2 pairs at 3.43 Å and all of the Sc2–Sc3 pairs at 3.84 Å)", "energy_meV_per_magnetic_atom": 0}, {"order": "parallel spins", "energy_meV_per_magnetic_atom": 3.9}, {"order": "another order (0.4 μB on only 2/3 of the Sc)", "energy_meV_per_magnetic_atom": 9.9}]}, "structure": {"cell": {"a": 4.846, "b": 19.636, "c": 4.846}, "sites": [["Sc", "4c", 0, 0.0532, 0.25], ["Sc", "4c", 0, 0.2498, 0.25], ["Sc", "4c", 0, 0.4454, 0.25], ["Mg", "4c", 0, 0.8484, 0.25], ["In", "4c", 0, 0.6539, 0.25]], "relaxed_in": "r²SCAN", "starting_structure": "a calculated one from the Alexandria database"}, "ground_state": {"method": "r²SCAN", "program": "dft", "energy_above_hull_meV_per_atom": 19}, "notes_on_the_results": {"notes": ["By their coarse meshes of k-points, the list's energies can be several meV off.", "The polarisation is averaged over about 0.1 eV, and is negative since it favours the minority spin.", "The magnetic order is undecided, since the lowest states are too close to rank with confidence. One of them has a net moment of 1.7 μB per formula unit, and the values are for another. Spins are parallel out to 3.43 Å, and opposed in all of the Sc2–Sc3 pairs at 3.84 Å and in all of the Sc1–Sc2 pairs at 3.86 Å.", "This is the lowest state found from 40 collinear starts. The list's distances and energies, per Sc, are from rougher runs with fewer k-points, on the structure relaxed from parallel spins. Some spins of a parallel start turned over by themselves, so there is no relaxed parallel state to compare with. The list leaves out further states, from +19.8 up."]}}